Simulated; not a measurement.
{"fragment": "Ru(tmm)(CO)3", "formula": "RuC7H6O3", "abbreviations": {"tmm": "trimethylenemethane, C4H6"}, "face": "RuAl(110)", "about": "Part of a network of reactions for the thermal atomic layer deposition of RuAl on itself. The slab was cut from the crystal at rev-vdW-DF2's lattice (a = 2.993 Å), and is 6.3 Å thick, with its lowest 50% of atoms held and Al and Ru outermost. In rev-vdW-DF2 its surface energy is 42% above that of the lowest face that was tried, (100), at chemical potentials midway between those of the film's equilibria with its two neighbouring solids. In rev-vdW-DF2's tests of this slab with Cl, CO and an adatom, a finer k-mesh than the energies' moved an energy of adsorption by up to 0.007 eV (0.4%), a wider cell (where the site was the same) by 0.01 eV (0.6%), and more held layers by 0.05 eV (2.7%), where the percentages are of those energies' mean size. The clean slab has no moment in rev-vdW-DF2, but r²SCAN+rVV10 has a magnetic state that is 1 meV an atom lower, which isn't used.", "method": "Plane-wave PAW DFT. rev-vdW-DF2 made the structures and vibrations, from starts that learned potentials proposed, and r²SCAN+rVV10, optB88-vdW and RPBE are single points on those structures. optB88-vdW is close kin to rev-vdW-DF2, so their agreement shows little, and RPBE has no dispersion, so it binds large fragments too weakly. A star marks what is adsorbed. Each fragment is alone in its cell on a clean face, where a film that grows is crowded and rough. Energies are electronic, with no zero-point energy unless they say so. The slab is Al56Ru56, with its lowest 56 atoms held, in a cell of 1.77 nm² by 25 Å, with a dipole correction. Its k-mesh is 2×2 shifted for structures and 3×3 shifted for energies, which are extrapolated from a Gaussian smearing of 0.2 eV. Each energy had a search for lower electronic states. rev-vdW-DF2's also tested for a magnet, and the other methods have spin only where it found one. Free molecules and solids were relaxed in rev-vdW-DF2 too, in cells and meshes of their own, and each method has one cutoff for them and the slab. Atoms count as bonded within 1.22 times the sum of their covalent radii plus 0.1 Å, and hollows of different stacking aren't told apart. Wavenumbers are with the slab held still, so by the reduced mass the stretch of a bond to one of its atoms is too low, by up to about half where that atom is much the lighter.", "search": "The learned potential PET-MAD relaxed 112 starts, which were made by bringing the free molecule down onto the face, and as that could put its centre on the slab, 72 more that were docked. It then tried 96 changes to the lowest. Another learned potential relaxed 144 more starts. DFT relaxed 4 of the proposed structures.", "known_errors": ["Against 9 binding energies of H, O and small molecules on Ru, Rh and Ir, derived from measurements, the mean absolute error was 0.33 eV (29% of the mean size) in rev-vdW-DF2, 0.49 (43%) in r²SCAN+rVV10, 0.33 (29%) in optB88-vdW and 0.29 (25%) in RPBE. In rev-vdW-DF2, all of them were too strong. RPBE's error is mostly that of NH₃ and two alkanes, which it binds too weakly or not at all. In rev-vdW-DF2, 7 differences between them of over 0.2 eV (0.61 on average) were 25% off, and 100% had the right sign. So rev-vdW-DF2 missed our pass mark (0.2 eV and 25%, with differences under 50% off and 85% right in sign). Trends between faces are barely tested. No measured case had a halogen, a precursor or a large ligand, or was on Mo or a compound.", "In all 26 whole reactions that were checked against tabulated enthalpies (of metal halides, carbonyls and RuO₄), all four methods put the way from the gaseous precursor to the film too far uphill, by a mean 1.6 to 1.9 eV a molecule (47% to 57% of the mean size). Their spread doesn't show this error, and how it's shared among the steps is unknown.", "A random 75 early fragments were searched again, about three times as hard and from another seed. In rev-vdW-DF2 that found a state over 0.1 eV lower (3% of a mean formation energy) in 6 of them, by at most 0.8 eV. The larger ones among them had had about 50 to 65 starts on PET-MAD, where later ones have 112."], "first_starts_that_became_something_else_on_PET-MAD": {"Ru(tmm)(CO)2* + CO*": 3}, "adsorption_energy_eV": {"reaction": "Ru(tmm)(CO)3(g) → Ru(tmm)(CO)3*", "rev-vdW-DF2": -3.09, "r²SCAN+rVV10": -3.51, "optB88-vdW": -2.9, "RPBE": -0.92, "range": "2.59 eV, 99% of their mean size (0.61 eV without RPBE)", "signs": "agree"}, "formation_energy_eV": {"reaction": "Ru(solid) + 7 CH4(g) + 3 H2O(g) → Ru(tmm)(CO)3* + 14 H2(g)", "rev-vdW-DF2": 7.18, "r²SCAN+rVV10": 8.03, "optB88-vdW": 7.04, "RPBE": 9.88, "range": "2.84 eV, 35% of their mean size (0.99 eV without RPBE)", "signs": "agree"}, "desorption": {"about": "Whole, by detailed balance with an ideal gas, assuming that every collision sticks with no barrier, on 15 sites a nm². It may react sooner. The adsorbate's atoms vibrate harmonically on a rigid slab, with imaginary modes and those under 50 cm⁻¹ raised to that, which understates the entropy of what is loosely bound.", "°C": [200, 300, 400], "rev-vdW-DF2_zero_point_change_on_adsorbing_eV": -0.06, "free_energy_of_adsorption_at_10_Pa_eV": {"rev-vdW-DF2": [-1.64, -1.33, -1.03], "r²SCAN+rVV10": [-2.06, -1.75, -1.44], "optB88-vdW": [-1.45, -1.14, -0.83], "RPBE": [0.53, 0.84, 1.15]}, "log10_rate_constant_per_s": {"rev-vdW-DF2": [-13.8, -8.1, -4.1], "r²SCAN+rVV10": [-18.2, -11.7, -7.2], "optB88-vdW": [-11.7, -6.3, -2.6], "RPBE": [9.4, 11.1, 12.2], "range": [27.6, 22.8, 19.4], "range_without_RPBE": [6.5, 5.4, 4.6]}}, "in_rev-vdW-DF2": {"bonded": "Ru to 2 Al and 2 Ru; C to 1 Ru; C to 1 Al and 2 Ru (×2); O to 1 Ru (×2)", "bonds_to_the_slab_Å": {"Ru1–Al(s)": [2.69, 2.69], "Ru1–Ru(s)": [2.76, 3.13], "C6–Ru(s)": [2.21], "C12–Ru(s)": [2.14, 2.15], "C12–Al(s)": [2.27], "O13–Ru(s)": [2.19], "C16–Ru(s)": [2.14, 2.15], "C16–Al(s)": [2.26], "O17–Ru(s)": [2.19]}, "own_bonds_Å": {"Ru1–C2": 2.25, "Ru1–C5": 2.25, "C2–C5": 1.43, "C5–C6": 1.47, "Ru1–C9": 2.25, "C5–C9": 1.43, "Ru1–C12": 2.08, "C12–O13": 1.25, "Ru1–C14": 1.9, "C14–O15": 1.15, "Ru1–C16": 2.08, "C16–O17": 1.25}, "bader_charge_e": -1.85, "bader_charges_e": {"Ru1": 0.35, "C2": -0.14, "C5": -0.05, "C6": -0.19, "C9": -0.14, "C12": 0.2, "O13": -1.05, "C14": 1.01, "O15": -1.1, "C16": 0.2, "O17": -1.05}, "work_function_eV": {"clean": 4.91, "with_it": 4.89}, "d_band_centre_of_the_bonded_atoms_when_clean_eV": -0.83, "largest_move_of_a_slab_atom_Å": 0.22, "wavenumbers_cm-1": "62 64 66 95 117 128 147 148 164 170 284 309 333 346 347 356 376 381 389 391 424 431 449 493 519 552 630 661 768 788 848 896 932 944 992 1078 1084 1306 1333 1397 1414 1433 1439 1453 2011 2913 2956 3017 3018 3104 3108", "poses_and_their_eV_above_it_on_the_structures_mesh": [["Ru to 2 Al and 2 Ru; C to 1 Ru; C to 1 Al and 2 Ru (×2); O to 1 Ru (×2)", 0.0], ["Ru to 2 Al and 1 Ru; C to 2 Ru; H to 1 Ru; C to 1 Al and 2 Ru (×2); O to 1 Ru (×2)", 0.05]], "structure_Å": "Ru1 0.00 0.00 2.16; C2 1.82 -0.45 3.39; H3 2.80 -0.21 2.97; H4 1.64 -0.05 4.39; C5 1.22 -1.69 3.02; C6 1.91 -2.67 2.17; H7 2.99 -2.65 2.39; H8 1.54 -3.69 2.39; C9 -0.15 -1.86 3.41; H10 -0.70 -2.71 3.01; H11 -0.46 -1.55 4.41; C12 0.50 1.92 1.53; O13 0.91 2.91 2.18; C14 -0.62 0.87 3.73; O15 -0.99 1.40 4.68; C16 -1.98 0.15 1.53; O17 -3.05 0.10 2.18; Al(s) 1.46 0.57 -0.02; Al(s) -1.03 -1.19 -0.02; Ru(s) -1.12 1.57 0.17; Ru(s) 1.39 -1.96 0.14; Ru(s) 1.32 3.23 0.04; Ru(s) -3.50 -0.17 0.04"}, "doubts": ["Some of these results are doubtful; see the notes after them."], "notes_on_the_results": {"doubts": ["It has a pose 0.35 eV lower in rev-vdW-DF2 that counts as broken, though its Ru–C distance is only 2.81 Å, so its energy depends on where a bond is taken to end.", "In DFT 2 of its 4 starts didn't stay whole, and the lowest of those became Ru(tmm)(CO)2* + CO*, so this minimum may be a high and short-lived one, whose energy is no guide to how strongly the face binds it."]}, "run_times": ["a search for a fragment's poses with the learned potential PET-MAD (129 atoms): 1,733 s on 16 vCPUs (AMD EPYC).", "relaxations with a learned potential, and not DFT (129 atoms): 35 s on one shared H100.", "rev-vdW-DF2 relaxation of a slab, 5 runs (112 to 129 atoms): 59 to 1,084 s each on 16 vCPUs (AMD EPYC, Intel Xeon).", "rev-vdW-DF2 single point on a slab, with a search for lower electronic states, 4 runs (112 to 129 atoms): 43 to 1,091 s each on 16 vCPUs (AMD EPYC, Intel Xeon).", "r²SCAN+rVV10 single point on a slab, with a search for lower electronic states, 2 runs (112 to 129 atoms): 177 to 346 s each on 16 vCPUs (AMD EPYC).", "optB88-vdW single point on a slab, with a search for lower electronic states, 2 runs (112 to 129 atoms): 104 to 302 s each on 16 vCPUs (AMD EPYC, Intel Xeon).", "RPBE single point on a slab, with a search for lower electronic states, 2 runs (112 to 129 atoms): 69 to 78 s each on 16 vCPUs (AMD EPYC).", "rev-vdW-DF2 force constants of an adsorbate by finite differences in the DFT code, 3 runs (129 atoms): 1,063 to 2,718 s each on 16 vCPUs (AMD EPYC, Intel Xeon)."]}